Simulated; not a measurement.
{"formula": "BaCuSeF", "space_group": "P4/nmm", "property": "point defect", "of": {"defect": "Pm on Cu's site"}, "method": {"name": "DD-RSH-CAM supercell at one k-point, with the atoms held where r²SCAN left them after a search in PBEsol, and corrected for its size, with the 4f electrons of Pm held in the core, as many as Pm³⁺ has", "program": "VASP 6.6.1, with our DFT code for the band gap and the permittivities, and pydefect 0.10.1 for the correction", "known_error": "This sort of defect wasn't checked systematically, but donors' levels deeper than 0.1 eV were 0.4 eV from measured ones on average, and anion vacancies' 0.2 eV; any level at which the 4f shell of Pm gains or loses an electron is missing, and so is any charge that needs one."}, "notes": ["Charges from +2 to −4 were calculated, in a supercell of 64 atoms whose images lie 11.9 Å apart. There, at one mean-value k-point, away from Γ, VASP relaxed 30 defect structures with PBEsol, and then, with r²SCAN, the best at each charge that the defect held. A relaxation stops, often at its first step in the second functional, once it is predicted to gain under 4 meV more in the first or 8 meV in the second, and that gain is counted. One that runs out of steps may have up to 50 meV left. The size correction (after Kumagai and Oba) uses a static permittivity of 12.3 to 13.3 by axis.", "The 4f electrons of Pm are held in the core, so any band edge, level or trapping that they would bring is left out.", "Only the nearest neighbours are listed, so longer bonds may be left out.", "The remaining notes are on the crystal's structure and ground state.", "r²SCAN puts Cu's and Ag's filled d levels too high, so such a compound's gap is typically 0.6 to 1.1 eV too narrow, and can close."], "caution": "Some of these results are doubtful; see the notes after them.", "values": {"host_band_gap_eV": 3.42, "stable_charges": null, "transition_levels": [{"charges": "+2/+1", "above_valence_band_eV": 2.13, "below_conduction_band_eV": 1.29}, {"charges": "+1/-1", "above_valence_band_eV": null, "below_conduction_band_eV": null}, {"charges": "-1/-2", "above_valence_band_eV": 3.1, "below_conduction_band_eV": 0.32}]}, "structure": {"origin_choice": 2, "cell": {"a": 4.221, "c": 9.17}, "sites": [["Ba", "2c", 0.25, 0.25, 0.3288], ["Cu", "2a", 0.75, 0.25, 0], ["Se", "2c", 0.25, 0.25, 0.8483], ["F", "2b", 0.75, 0.25, 0.5]], "relaxed_in": "r²SCAN", "starting_structure": "a calculated one from the Materials Project"}, "ground_state": {"method": "r²SCAN", "program": "our DFT code", "energy_above_hull_meV_per_atom": 0, "magnetic_order": "none"}, "notes_on_the_results": {"notes": ["VASP then ran DD-RSH-CAM on seven of the defect's structures and on the perfect cell, with the atoms held. Those are the states that were stable in r²SCAN or might become so, and the hybrid hasn't tested any other charge. The valence-band top is the perfect cell's highest level, moved by r²SCAN's step from its k-point to the true top, and the gap of 3.4 eV is DD-RSH-CAM's by our DFT code. DD-RSH-CAM's share of exact exchange falls from 100% at short range to 18% at long range, which is the inverse of the crystal's electronic permittivity, and is half way between at 0.4 Å. In our tests DD-RSH-CAM gives Cu₂O its measured gap, but makes those of CuCl, CuBr and CuI 0.5 to 0.8 eV too wide.", "At a charge of 0 it was run only without spin, between two states that have spin. So a lower state there may have been missed, and the level that skips it isn't settled.", "As the Fermi level rises through the gap, the defect's charge seems to go from +2 to +1, then −1, then −2. (+2/+1) lies 2.13 eV above the valence-band top and 1.29 eV below the conduction-band bottom. (+1/−1) isn't settled, and came out 2.85 eV above the valence-band top and 0.57 eV below the conduction-band bottom. It takes more than one electron at once (negative U), and there the charge 0 lies 0.11 eV higher. (−1/−2) lies 3.10 eV above the valence-band top and 0.32 eV below the conduction-band bottom.", "Counting from the valence-band top, the study from r²SCAN's energies, in HSE06's gap of 2.5 eV, has (+2/+1) at 1.53 eV; (+1/0) at 1.64 eV; (0/−1) at 2.11 eV; (−1/−2) at 2.26 eV. That puts (+2/+1) 1.02 eV, (+1/0) 0.91 eV, (0/−1) 0.44 eV and (−1/−2) 0.29 eV below HSE06's conduction-band bottom.", "At a charge of +2, it has 4 Se at 2.70 Å and 4 Cu at 3.15 to 3.18 Å, where Cu had 4 Se at 2.53 Å and 4 Cu at 2.99 Å. At a charge of +1, with one unpaired electron and 75% of the atoms' spin on one Pm, it has 4 Se at 2.71 to 2.76 Å and 4 Cu at 3.19 Å, where Cu had 4 Se at 2.53 Å and 4 Cu at 2.99 Å. At a charge of −1, with one unpaired electron and 34% of the atoms' spin on one Pm, it has 4 Se at 2.78 to 2.88 Å and 6 Cu at 2.91 to 3.33 Å, where Cu had 4 Se at 2.53 Å and 4 Cu at 2.99 Å, and lies 0.4 Å off the site, and 2 Cu atoms have moved 1.1 Å towards the defect's site. At a charge of −2, it has 6 Cu at 2.80 to 3.36 Å, 4 Se at 2.82 to 2.90 Å and 3 Ba at 3.67 to 3.86 Å, where Cu had 4 Se at 2.53 Å, 4 Cu at 2.99 Å and 3 Ba at 3.68 Å, and lies 0.4 Å off the site, and 2 Cu atoms have moved 1.1 Å towards the defect's site.", "At a charge of +2, DD-RSH-CAM leaves a force of 0.9 eV/Å, net of any in the perfect cell, on an atom, so that state might gain up to some tenths of an eV by relaxing."]}, "run_times": {"this_property": ["Our DFT code, r²SCAN DFPT permittivity and Born charges with their ground state (8 atoms, 100 k-points, further k-points of its own for the field's response): 78 s on 4 vCPUs (AMD EPYC).", "Our DFT code, RPA@r²SCAN dielectric matrix at one q-point with its ground state (8 atoms, 4 k-points, 682 empty bands, 150 eV screening cutoff): 12 s on 16 vCPUs (AMD EPYC).", "Our DFT code, DD-RSH-CAM single point (8 atoms, 64 k-points): 38 s on 16 vCPUs (AMD EPYC).", "Our DFT code, r²SCAN single point (8 atoms, 64 k-points): 8 s on 4 vCPUs (AMD EPYC).", "Our DFT code, HSE06 single point (8 atoms, 64 k-points): 27 s on 16 vCPUs (AMD EPYC).", "Our DFT code, r²SCAN single point with band energies (8 atoms, 128 k-points, bands at 4 k-points): 11 s on 4 vCPUs (AMD EPYC).", "Our DFT code, r²SCAN DFPT Γ-point phonons, permittivity and Born charges with their ground state (8 atoms, 100 k-points, further k-points of its own for the field's response): 45 s on 16 vCPUs (AMD EPYC).", "pydefect, finite-size charge corrections, 35 runs: 1 to 4 s each on 4 vCPUs, summing to 92 s.", "Its runs, timed or not, include those on the perfect crystal, and the semilocal search for the defect's structures."]}}